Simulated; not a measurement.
{"formula": "CoGaAl2", "space_group": "Cmcm", "property": "plasma frequency and Fermi velocity", "method": {"name": "r²SCAN", "program": "The DFT code and BoltzTraP2 26.3.1", "known_error": "In our tests on 28 metals, its plasma frequencies missed the measured ones by 13% in the median and were mostly too high, most of all in the magnets Fe and FeSn, at 1.7 and 2.6 times the measured."}, "notes": ["BoltzTraP2 interpolated the bands from 816 irreducible k-points. The sums over the Fermi surface are at 300 K, without spin–orbit coupling. The plasma frequency is Drude's, unscreened. All electrons are taken to have one mean free path λ, which isn't calculated. Correlations that make electrons heavier are left out.", "These are the figures of the magnetic order that is given, and can change much with that order.", "The remaining notes are on the crystal's structure and ground state.", "r²SCAN puts the magnetic metals Cr, Fe and Co too low in energy beside many of their compounds, so one that has been made can seem unstable, most of all where that element is among its competing phases.", "r²SCAN can give a metal moments that are too large, or that the real one lacks, and can choose the wrong order."], "values": {"plasma_frequency_eV": 3.07, "rms_fermi_velocity_1e5_m_per_s": 5.29, "resistivity_times_mean_free_path_1e-16_ohm_m2": 31.4, "lowest_plasma_frequency_eV": 2.77, "highest_plasma_frequency_eV": 3.25, "resistivity_times_mean_free_path_along_best_axis_1e-16_ohm_m2": 28.3, "resistivity_times_mean_free_path_along_worst_axis_1e-16_ohm_m2": 35.3}, "structure": {"cell": {"a": 2.981, "b": 9.181, "c": 8.095}, "sites": [["Co", "4c", 0, 0.2416, 0.25], ["Ga", "4c", 0, 0.957, 0.25], ["Al", "8f", 0, 0.3613, 0.5431]], "relaxed_in": "r²SCAN", "starting_structure": "a calculated one from the Alexandria database"}, "ground_state": {"method": "r²SCAN", "program": "dft", "energy_above_hull_meV_per_atom": 98, "magnetic_order": "antiferromagnetic"}, "notes_on_the_results": {"notes": ["The plasma frequency is 3.25 eV along a, 3.15 along c and 2.77 along b, with a root mean square of 3.07. On their own k-mesh, these sums have 0.18 states per eV and atom at the Fermi level.", "The resistivity times λ is 28.3 × 10⁻¹⁶ Ω m² along a, 31.4 along c and 35.3 along b, with a harmonic mean of 31.4."]}, "run_times": {"this_property": ["r²SCAN single point with band energies, 5 runs (8 atoms, 768 k-points, spin-polarised): from 23 s (bands at 320 k-points) to 57 s (bands at 134 k-points) on 16 vCPUs, summing to 2.9 min.", "BoltzTraP2, band interpolation and Boltzmann transport, 3 runs (8 atoms, 8 bands): from 10 s (306 irreducible k-points) to 14 s (816 irreducible k-points) on 4 vCPUs (AMD EPYC), summing to 35 s.", "Together these used 49 vCPU-minutes."]}}